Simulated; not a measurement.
{"formula": "MnSO4", "space_group": "C2/c", "property": "magnetic ground state among collinear orders", "method": {"name": "r²SCAN+U (U = 1.7 eV on Mn)", "program": "dft", "known_error": "On oxides and halides with a U in our tests, it told rightly whether a magnet has a net moment or is an antiferromagnet in 158 of 184, missed measured ordered moments by 0.3 μB on average, and gave an order to 10 of 11 that really have none. Its competing phases and elements may have used any of our builds. Put on one zero, their energies agreed within 0.13 meV per atom in nine of ten, but about one magnetic run in fifty ended in another state."}, "notes": ["The moments are spins alone, and a site's is that within a sphere whose radius is about 0.4 of its atom's shortest bond.", "In our tests on oxides of divalent Mn or Ni, the gap in r²SCAN with a U was mostly too narrow, by up to 1.8 eV."], "caution": "Some of these results are doubtful; see the notes after them.", "structure": {"cell": {"a": 7.955, "b": 5.357, "c": 7.566, "beta": 97.1}, "sites": [["Mn", "4c", 0.25, 0.25, 0], ["S", "4e", 0, 0.1165, 0.25], ["O", "8f", 0.0083, 0.2719, 0.09], ["O", "8f", 0.1559, 0.0396, 0.7732]], "relaxed_in": "r²SCAN+U (U = 1.7 eV on Mn)", "starting_structure": "a calculated one from the Open Quantum Materials Database"}, "values": {"magnetic_order": "antiferromagnetic", "kind_of_order_is_decided_in_this_method": true, "net_moment_μB_per_formula_unit": 0.0, "site_moments_μB": {"Mn": [4.23, -4.23]}, "list_of_orders": [{"order": "the ground state's order (spins opposed in all of the Mn–Mn pairs at 4.64 Å, all at 4.80 Å and none at 5.14 Å)", "energy_meV_per_magnetic_atom": -4.8}, {"order": "spins opposed in all of the Mn–Mn pairs at 4.64 Å, none at 4.80 Å and all at 5.14 Å", "energy_meV_per_magnetic_atom": -4.1}, {"order": "spins opposed in half of the Mn–Mn pairs at 4.64 Å, all at 4.80 Å and half at 5.14 Å", "energy_meV_per_magnetic_atom": -3.4}, {"order": "spins opposed in half of the Mn–Mn pairs at 4.64 Å, half at 4.80 Å and none at 5.14 Å", "energy_meV_per_magnetic_atom": -3.0}, {"order": "parallel spins", "energy_meV_per_magnetic_atom": 0}]}, "ground_state": {"method": "r²SCAN+U", "program": "dft", "energy_above_hull_meV_per_atom": 85}, "notes_on_the_results": {"notes": ["By their coarse meshes of k-points, the list's energies can be several meV off.", "The crystal lies 85 meV per atom above another structure of this formula, a measured one (COD 1538523) in space group Cmcm.", "Spins are opposed in all of the Mn–Mn pairs at 4.64 Å and in all at 4.80 Å. The spins form alternating (1 0 −1) layers, 2.9 Å apart.", "This is the lowest state found from 13 collinear starts. The list's distances and energies, per Mn, are from rougher runs with fewer k-points, on the structure relaxed from parallel spins. With the full k-points, and relaxed only where that promised a gain, this state lies 4.8 meV per Mn below parallel spins. Relaxing this order promised next to no gain, so its structure is the one to which the parallel start relaxed. The list leaves out further states, from −2.5 up."]}}